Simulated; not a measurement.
{"formula": "C9H16B10O", "space_group": "P-1", "property": "effective masses", "method": {"name": "r²SCAN+rVV10 without spin–orbit coupling or phonons, as the bare bands' conductivity masses, averaged over each edge's carriers at 300 K", "program": "The DFT code and BoltzTraP2 26.3.1"}, "notes": ["A carrier's mass is the harmonic mean over directions.", "The distance to the next band is the least at one k-point, among the states within 0.1 eV of the edge.", "A density-of-states mass gives the effective density of states at 300 K, and can lie under the conductivity mass where a band isn't parabolic.", "Values are capped at 50 mₑ. A heavier mass is only rough, and the interpolation's noise can make it far too light.", "Coordinates of k are in the reciprocal axes of the conventional cell.", "The remaining notes are on the crystal's structure and ground state.", "In a crystal of molecules, the gap in r²SCAN+rVV10 was typically 35 to 45% narrower than by G₀W₀ in our tests."], "structure": {"cell": {"a": 6.562, "b": 7.608, "c": 14, "alpha": 82.89, "beta": 89.34, "gamma": 67.32}, "sites": [["C", "2i", 0.0606, 0.3111, 0.0754], ["C", "2i", 0.0507, 0.5645, 0.8599], ["C", "2i", 0.0565, 0.7734, 0.9716], ["C", "2i", 0.0877, 0.6716, 0.6396], ["C", "2i", 0.2202, 0.4597, 0.6653], ["C", "2i", 0.2731, 0.5281, 0.8413], ["C", "2i", 0.2768, 0.7389, 0.9532], ["C", "2i", 0.3539, 0.3832, 0.7743], ["C", "2i", 0.3872, 0.6157, 0.8872], ["H", "2i", 0.0253, 0.1348, 0.9748], ["H", "2i", 0.045, 0.6446, 0.4089], ["H", "2i", 0.0814, 0.289, 0.337], ["H", "2i", 0.0833, 0.7062, 0.5616], ["H", "2i", 0.1115, 0.0057, 0.7542], ["H", "2i", 0.1625, 0.7566, 0.6719], ["H", "2i", 0.2309, 0.2855, 0.0599], ["H", "2i", 0.2296, 0.9194, 0.3915], ["H", "2i", 0.255, 0.8224, 0.1802], ["H", "2i", 0.363, 0.8064, 0.9918], ["H", "2i", 0.3507, 0.1344, 0.9043], ["H", "2i", 0.3532, 0.3933, 0.5041], ["H", "2i", 0.37, 0.9819, 0.5691], ["H", "2i", 0.3825, 0.1561, 0.2358], ["H", "2i", 0.4256, 0.4937, 0.3406], ["H", "2i", 0.4408, 0.4163, 0.1278], ["B", "2i", 0.1198, 0.3407, 0.7577], ["B", "2i", 0.1245, 0.2959, 0.6363], ["B", "2i", 0.2147, 0.1015, 0.7322], ["B", "2i", 0.3607, 0.1617, 0.8194], ["B", "2i", 0.3638, 0.319, 0.5843], ["B", "2i", 0.3659, 0.0887, 0.6248], ["B", "2i", 0.3986, 0.8541, 0.3521], ["B", "2i", 0.4055, 0.8076, 0.2308], ["B", "2i", 0.4889, 0.9915, 0.2619], ["B", "2i", 0.4988, 0.6138, 0.3264], ["O", "2i", 0.0425, 0.535, 0.1878]], "relaxed_in": "r²SCAN+rVV10", "starting_structure": "a measured one from the Crystallography Open Database"}, "values": {"electron_mass_mₑ": 9.3, "electron_masses_by_direction_mₑ": {"at 9° from b": 4.7, "at 12° from the normal to the bc plane": 11, "at 6° from the normal to the ab plane": "over 50"}, "electron_density_of_states_mass_mₑ": 7.7, "effective_density_of_conduction_states_at_300_K_per_cm3": 5.3e+20, "conduction_bottom_at": "zone-boundary point k = (0, 0, 0.5)", "distance_to_the_next_conduction_band_eV": 0.03, "hole_mass_mₑ": 6.8, "hole_masses_by_direction_mₑ": {"along a": 2.3, "at 7° from the normal to the ac plane": "over 50", "normal to the ab plane": "over 50"}, "hole_density_of_states_mass_mₑ": 8.2, "effective_density_of_valence_states_at_300_K_per_cm3": 5.9e+20, "valence_top_at": "zone-boundary point k = (0, 0.5, 0)", "distance_to_the_next_valence_band_eV": 0.23}, "ground_state": {"method": "r²SCAN+rVV10", "program": "dft", "energy_above_hull_meV_per_atom": 160, "magnetic_order": "none"}, "notes_on_the_results": {"notes": ["Electrons, whose edge lies at the zone-boundary point k = (0, 0, 0.5): 4.67 mₑ at 9° from b, 11.0 at 12° from the normal to the bc plane and 54 at 6° from the normal to the ab plane, with a harmonic mean of 9.28. Their density-of-states mass, with all bands and valleys, is 7.67 mₑ. At the edge's own wavevector, the next band lies 0.13 eV higher. Among the states within 0.1 eV of the edge, that vertical distance falls to about 0.03 eV.", "Holes, whose edge lies at the zone-boundary point k = (0, 0.5, 0): 2.31 mₑ along a, 120 at 7° from the normal to the ac plane and 2300 normal to the ab plane, with a harmonic mean of 6.80. Their density-of-states mass, with all bands and valleys, is 8.23 mₑ. At the edge's own wavevector, the next band lies 0.36 eV lower. Among the states within 0.1 eV of the edge, that vertical distance falls to about 0.23 eV."], "on_the_method": {"known_error": "We have no test on crystals of molecules or on bands as narrow as its electrons' and holes', whose masses depend strongly on the functional, and whose real carriers often hop as small polarons."}}, "run_times": {"this_property": ["r²SCAN+rVV10 single point with band energies, 4 runs (72 atoms, 18 k-points): from 40 s (bands at 320 k-points) to 53 s (bands at 306 k-points) on 16 vCPUs, summing to 3.3 min.", "BoltzTraP2, band interpolation and Boltzmann transport (72 atoms, 5 bands, 324 irreducible k-points): 2 s on 4 vCPUs (Intel Xeon).", "Together these used 52 vCPU-minutes."]}}